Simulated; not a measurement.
{"formula": "Sr2GdCu2RuO8", "space_group": "P4/mmm", "property": "orbital make-up of the electronic states", "method": {"name": "r²SCAN+U (U = 3 eV on Cu), with Löwdin's projections of the states", "program": "our DFT code", "known_error": "In our tests on eleven compounds of Cr to Ni, VASP's U, which acts on other orbitals than our DFT code's, gave the d states 1 to 9 points more of the valence edge, in one made the lowest empty state another band's, and moved the d states' centre up by up to 0.4 eV and the anion's p down by up to 0.6 in the five where those were compared, while another choice of orbitals often changes a share by 10 to 60% of itself."}, "notes": ["Our DFT code projects the states on free atoms' orbitals, made orthogonal by Löwdin's method, and our own script averages over energy, so counts and shares are approximate.", "A shell's centre is the mean energy of the middle 80% of its filled states, over all its element's atoms, and its marks are the means around their 10% and 90% points. Its count includes its share of the bonds, so a formally empty shell has one too.", "What a shell has below the lowest energy that is counted, as in the 2s bands of N, O and F, is left out, so its count can be short.", "r²SCAN puts Gd's filled 4f states about 3 eV too high, and its empty ones too low.", "Energies are from the valence-band top, and states are counted down to −12 eV. A shell may have gaps between its marks, so its centre is a mean and needn't be a level. Weight in a distant band can pull a mark far out, and the centre too.", "The U lowers the filled states of the shell that it acts on and raises the empty ones, so these figures depend on its size.", "The shares of the highest filled and the lowest empty state are means over any states that are degenerate with them. Those within 0.3 eV can differ, since a flatter band nearby can outweigh that state.", "The rest of the states lies in shells that aren't named, such as most elements' outer s, or in no orbital, as between the atoms. Most metals' empty p shells aren't projected on, so their neighbours' counts and shares take in part of that weight.", "The empty d shell of Sr is projected on for the shares, and not for the counts.", "The d shells of Sr and Gd are wide enough to take in part of the neighbours' states, so their weight in the filled states can be too high.", "These states are calculated without spin–orbit coupling, which would split Gd 4f.", "The remaining notes are on the crystal's structure and ground state.", "A real form can lie above another if it is made at high pressure or temperature. DFT can also misrank two forms, as r²SCAN puts rutile above anatase, and hcp Co above bcc.", "r²SCAN+U can choose the wrong magnetic order, or give one to a crystal that really has none.", "Where Cu is beyond divalent, the gap and the moments can be false: r²SCAN with a U gave both to LaCuO₃, whose films are paramagnetic metals (Wang et al., arXiv:2504.07369, 2025)."], "caution": "The crystal's structure or ground state is in some doubt; see the notes after the results.", "values": {"filled_shells": {"Gd 5d": {"electrons_per_atom": 1.2, "centre_eV": -3.34, "lower_mark_eV": -5.6, "upper_mark_eV": -1.5}, "Gd 4f": {"electrons_per_atom": 7.1, "centre_eV": -2.95, "lower_mark_eV": -3.2, "upper_mark_eV": -2.4}, "Cu 3d": {"electrons_per_atom": 9.2, "centre_eV": -3.72, "lower_mark_eV": -5.6, "upper_mark_eV": -1.4}, "Ru 4d": {"electrons_per_atom": 5.6, "centre_eV": -4.82, "lower_mark_eV": -7.3, "upper_mark_eV": -0.7}, "O 2p": {"electrons_per_atom": 5.1, "centre_eV": -3.0, "lower_mark_eV": -6.0, "upper_mark_eV": -0.9}}, "shares_within_0.3_eV_of_the_valence_band_top_percent": {"O 2p": 68, "Cu 3d": 21, "Ru 4d": 6, "Gd 4f": 1, "Sr 4d": 1, "the rest": 4}, "shares_within_0.3_eV_of_the_conduction_band_bottom_percent": {"Ru 4d": 74, "O 2p": 7, "Sr 4d": 1, "the rest": 18}, "shares_of_the_highest_filled_state_percent": {"O 2p": 72, "Cu 3d": 22, "Ru 4d": 2, "Gd 4f": 1, "the rest": 3}, "shares_of_the_lowest_empty_state_percent": {"Ru 4d": 79, "Sr 4d": 1, "the rest": 20}}, "structure": {"cell": {"a": 3.853, "c": 11.535}, "sites": [["Sr", "2g", 0, 0, 0.3062], ["Gd", "1a", 0, 0, 0], ["Cu", "2h", 0.5, 0.5, 0.1417], ["Ru", "1d", 0.5, 0.5, 0.5], ["O", "2e", 0, 0.5, 0.5], ["O", "2h", 0.5, 0.5, 0.3325], ["O", "4i", 0, 0.5, 0.1281]], "relaxed_in": "r²SCAN+U (U = 3 eV on Cu)", "starting_structure": "a calculated one from the Materials Project"}, "ground_state": {"method": "r²SCAN+U", "program": "our DFT code", "energy_above_hull_meV_per_atom": 28, "magnetic_order": "antiferromagnetic"}, "notes_on_the_results": {"notes": ["The remaining notes are on the crystal's structure and ground state.", "Another structure of this formula, one from the Materials Project in space group P4/mbm, lies 13 meV per atom below the crystal.", "The electrons with a U may settle in several states, and this is the lowest that a search found in this cell.", "The crystal has moments on Ru, which has no U, and in our tests on such compounds the gap in r²SCAN+U was typically a third of HSE06's.", "The ground state leaves out spin–orbit coupling, which is strong on Ru, and can change or remove the moments, and with them the order and any gap."]}, "run_times": {"this_property": ["Our DFT code, r²SCAN+U single point with density of states, 2 runs (28 atoms, 6×6×6 k-mesh, 11×11×11 k-mesh for the density of states, spin-polarised): 2.9 to 3.3 min each on 16 vCPUs.", "Of these, the runs added for the analysis of the shells (methods run: r²SCAN+U) used 53 vCPU-minutes.", "Of these, the runs added for the analysis of the band edges (methods run: r²SCAN+U) used 47 vCPU-minutes.", "A calculation may also rest on runs that weren't added for it."]}}